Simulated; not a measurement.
{"formula": "Ni4Rh3Zn", "space_group": "I4/mmm", "property": "optical response and colour of a metal", "method": {"name": "r²SCAN", "program": "dft", "known_error": "In our tests on 21 metals, its reflectance near 633 nm missed the measured one by 4 percentage points in the median, but by 19 to 28 in copper, TiN and AuAl₂, and in an earlier test by 38 in VN."}, "notes": ["The spectrum is that of independent particles, without local fields or spin–orbit coupling. The free electrons' damping isn't calculated, but taken as 0.1 eV. The transitions between bands are smeared by 0.1 eV, and their lifetimes, which would smooth peaks and dips, are left out.", "A reflectance is a flat surface's at normal incidence, and the colour is that of its mirror reflection in daylight. They and ε are means over polarisations. The film is free-standing and has that mean ε, and the sunlight is AM1.5G. The sphere is far smaller than the wavelength, and a value for a range is a mean over photon energy.", "These are the figures of the magnetic order that is given, and can change much with that order. The plasma energy and colour can be far off if the moments are false.", "The lowest plasmon is taken as the first energy at which ε₁ rises through zero with an ε₂ under 2, or under 5 if that zero is sharp.", "The remaining notes are on the crystal's structure and ground state.", "r²SCAN can give a metal moments that are too large, or that the real one lacks, and can choose the wrong order."], "caution": "The crystal's structure or ground state is in some doubt; see the notes after the results.", "structure": {"cell": {"a": 3.669, "c": 14.589}, "sites": [["Ni", "8g", 0, 0.5, 0.1261], ["Rh", "2a", 0, 0, 0], ["Rh", "4e", 0, 0, 0.2518], ["Zn", "2b", 0, 0, 0.5]], "relaxed_in": "r²SCAN", "starting_structure": "a calculated one from the Alexandria database"}, "values": {"unscreened_plasma_energy_of_free_electrons_eV": 4.46, "least_unscreened_plasma_energy_over_polarisations_eV": 3.49, "polarisation_of_plasmon_and_onset": "across c", "lowest_plasmon_eV": null, "interband_onset_eV": null, "reflectance_percent": {"450 nm": 67, "550 nm": 71, "633 nm": 73, "650 nm": 73}, "permittivity_at_633_nm": {"ε1": -18, "ε2": 26}, "interband_ε2": {"0.5 eV": 135, "0.75 eV": 96, "1 eV": 76, "1.25 eV": 57, "1.5 eV": 44, "2 eV": 25, "3 eV": 13, "5 eV": 5.1}, "plasmonic_quality_−ε1/ε2_at_633_nm": 0.7, "colour_CIELAB": {"L*": 88, "a*": -1, "b*": 3, "C*": 3}, "sunlight_absorbed_by_an_opaque_piece_percent": 26, "daylight_through_a_10_nm_film_percent": 16, "width_of_hyperbolic_range_eV": 0.0, "absorption_of_a_small_sphere_in_water_um2_per_um3": {"400 to 700 nm": 12, "700 to 1350 nm": 2.5}, "mean_interband_ε2_from_800_to_2500_nm": 76}, "ground_state": {"method": "r²SCAN", "program": "dft", "energy_above_hull_meV_per_atom": 64, "magnetic_order": "ferromagnetic"}, "notes_on_the_results": {"notes": ["The free electrons' plasma energy is 4.46 eV (4.9 across c and 3.5 along c). The plasmon is given for light polarised across c, where the crystal conducts best. That polarisation's ε₁ first rises through zero at 8.75 eV, but with an ε₂ of 2.7 that is too damped to count as a plasmon. With such a loss a zero counts only if its width is under a fifth of its energy, and this one's width is more than that energy. That polarisation has no plasmon up to 24 eV.", "For light polarised across c, the ε₂ of the transitions between bands is already over 1 at 0.3 eV, the lowest energy that is looked at, so no onset is given.", "The absorption of a small sphere of it in water has no strong, clear peak between 0.5 and 5 eV, but rises to 103 μm² per μm³ by 5 eV. The sphere's plasmon needs ε₁ near −3.5 and a small ε₂.", "From 0.32 eV to 0.41 eV, ε₁ is negative for one polarisation and positive for another. But to count as hyperbolic it has to be larger in size than ε₂ in both, and no such range is 0.05 eV wide. Within that stretch it comes nearest at 0.36 eV, where ε is −138 + 212i across c and 6.5 + 199i along c.", "The remaining notes are on the crystal's structure and ground state.", "The ground state leaves out spin–orbit coupling, which is strong on Rh, and can change or remove the moments, and with them the order and any gap."]}, "run_times": {"this_property": ["r²SCAN single point with independent-particle optics (8 atoms, 1,125 k-points, 138 bands, k·p interpolation between the k-points, spin-polarised): 5.2 min on 4 vCPUs (Intel Xeon)."]}}